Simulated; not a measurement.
{"material": "amorphous Ta₀.₆Hf₀.₄O₂.₃ on Ge₇Sn", "family": "amorphous insulators on silicon, germanium and other cubic channels", "design": {"channel": "Ge7Sn", "host": "Ta", "guest": "Hf", "share": 0.4, "nitrogen": 0}, "what": "one periodic stack of amorphous Ta₀.₆Hf₀.₄O₂.₃ and Ge₇Sn(001), with two interfaces", "formula": "Hf16Sn12Ta24Ge76O108", "method": "A stack is periodic, with two abrupt interfaces on Ge₇Sn(001), and has no native oxide, interlayer, hydrogen or fixed charge. The insulator has just enough extra anions to take the electrons of the faces' cut bonds. The channel is an unstrained, ordered cell of eight atoms, and not a random alloy. The insulator was melted and quenched between the faces by the learned potential PET-MAD, with every mass set to 25 u, under restraints that keep the channel whole, its back bonds free of anions, the anions apart and the film unpolarised. Then r²SCAN relaxed it for up to about eight steps at one k-point, with the channel's inner planes held, and lined up the two sides by the potentials at their atoms. The insulator's edges are medians over 6 cells of the glass alone, which PET-MAD quenched and r²SCAN relaxed. They are from PBE0 with 1/ε∞ of exact exchange, in one snapshot of PET-MAD's zero-point and 300 K vibrations. The channel's edges are HSE06's at r²SCAN's lattice, with the valence edge raised as spin–orbit coupling raises r²SCAN's. The code is our DFT code, but for the channel's lattice and spin–orbit shift and the glass's ε∞, which are VASP's.", "check_against_measurements": {"summary": "This method failed its check, against internal photoemission from one group on 12 channels and photoemission from seven groups on silicon. Between channels, a change in the insulator's conduction edge over the channel's valence edge was 0.68 eV off (root mean square), where 0.5 was allowed and predicting no change gives 0.70. A change of insulator was 0.69 eV off for electrons, against 0.64, and 0.87 for holes, against 0.92. Without silica, both were about twice as far off as predicting no change. Against internal photoemission, the conduction edges of insulators other than silica lay 0.5 eV too low on silicon, on average, and 0.5 eV too high on germanium. Barriers for holes were 0.7 eV too high on average, and Al₂O₃'s and HfO₂'s on silicon 0.9 to 2.3 eV too high. Nine of the alloy channels weren't compared, SiGe among them. The channel's gap, which the barrier for electrons subtracts, is unchecked, as are the density, the permittivity and the bonds.", "properties": {}}, "caveats": ["The potential feels no long-range field, and it sets where the ions near the interface end up, and so the interface's dipole. Melting eight pairs again in r²SCAN moved their mean barriers by up to 0.7 eV, and the standard errors leave that out.", "A stack has a gap if r²SCAN gives it over 0.3 eV at its one k-point. The others are averaged in, and the mean is unsound if they are the majority.", "By our own rule, a cell is partly crystallised if its cations' strongest Bragg peak is over half a perfect crystal's. Glassy ones have 0.15 to 0.4 of it, and some lie between.", "The hybrid's gaps of these glasses can miss those of real films by about 2 eV either way. Silica's is 9.9 eV against a measured 8.9 (Afanas'ev and Stesmans, 2000)."], "caution": "Some of these results are doubtful; see the notes after them.", "this_stack": {"electron_barrier_ev": 2.519, "hole_barrier_ev": 3.09, "r2scan_gap_at_one_k_point_ev": 0.499}, "mean_of_all_stacks": {"electron_barrier_ev": 2.218, "hole_barrier_ev": 3.394, "percent_with_a_gap": 80.0}, "partly_crystallised": false, "strongest_bragg_peak_of_the_cations": 0.18, "mean_atom_of_the_channel_faces": {"bonds_to_insulator_anions": 2.188, "bonds_to_insulator_cations": 0.0, "bonds_along_the_face": 0.0, "share_with_under_four_bonds": 0.0}, "largest_force_left_ev_angstrom": 0.074, "quench_ps": 13.8, "structure_from_learned_potential": {"lattice_angstrom": [[11.592, 0.0, 0.0], [0.0, 11.592, 0.0], [0.0, 0.0, 32.27]], "sites_fractional": [["Ge", 0.9655, 0.9463, 0.4579], ["Ge", 0.2729, 0.2905, 0.4521], ["Ge", 0.9801, 0.4761, 0.465], ["Ge", 0.2013, 0.7036, 0.4668], ["Ge", 0.5066, 0.985, 0.4495], ["Ge", 0.7464, 0.2553, 0.4548], ["Ge", 0.5045, 0.4659, 0.4438], ["Ge", 0.7392, 0.7636, 0.4453], ["Ge", 0.119, 0.3832, 0.4102], ["Sn", 0.3653, 0.1203, 0.4088], ["Ge", 0.1163, 0.8494, 0.4126], ["Sn", 0.371, 0.6322, 0.4139], ["Ge", 0.6237, 0.3496, 0.3988], ["Sn", 0.8778, 0.1156, 0.4118], ["Ge", 0.6214, 0.8795, 0.3986], ["Sn", 0.8709, 0.6083, 0.4102], ["Ge", 0.0037, 0.2518, 0.3634], ["Ge", 0.2356, 0.9862, 0.3636], ["Ge", 0.9959, 0.7436, 0.3616], ["Ge", 0.2462, 0.502, 0.3626], ["Ge", 0.4917, 0.2383, 0.3571], ["Ge", 0.7503, 0.0012, 0.3589], ["Ge", 0.4974, 0.7495, 0.3599], ["Ge", 0.7425, 0.4895, 0.3597], ["Ge", 0.125, 0.125, 0.3158], ["Ge", 0.375, 0.375, 0.3158], ["Ge", 0.125, 0.625, 0.3158], ["Ge", 0.375, 0.875, 0.3158], ["Ge", 0.625, 0.125, 0.3158], ["Ge", 0.875, 0.375, 0.3158], ["Ge", 0.625, 0.625, 0.3158], ["Ge", 0.875, 0.875, 0.3158], ["Ge", 0.0041, 0.9959, 0.2724], ["Ge", 0.2459, 0.2541, 0.2724], ["Ge", 0.0041, 0.4959, 0.2724], ["Ge", 0.2459, 0.7541, 0.2724], ["Ge", 0.5041, 0.9959, 0.2724], ["Ge", 0.7459, 0.2541, 0.2724], ["Ge", 0.5041, 0.4959, 0.2724], ["Ge", 0.7459, 0.7541, 0.2724], ["Ge", 0.125, 0.375, 0.226], ["Sn", 0.375, 0.125, 0.226], ["Ge", 0.125, 0.875, 0.226], ["Sn", 0.375, 0.625, 0.226], ["Ge", 0.625, 0.375, 0.226], ["Sn", 0.875, 0.125, 0.226], ["Ge", 0.625, 0.875, 0.226], ["Sn", 0.875, 0.625, 0.226], ["Ge", 0.0041, 0.2541, 0.1796], ["Ge", 0.2459, 0.9959, 0.1796], ["Ge", 0.0041, 0.7541, 0.1796], ["Ge", 0.2459, 0.4959, 0.1796], ["Ge", 0.5041, 0.2541, 0.1796], ["Ge", 0.7459, 0.9959, 0.1796], ["Ge", 0.5041, 0.7541, 0.1796], ["Ge", 0.7459, 0.4959, 0.1796], ["Ge", 0.125, 0.125, 0.1362], ["Ge", 0.375, 0.375, 0.1362], ["Ge", 0.125, 0.625, 0.1362], ["Ge", 0.375, 0.875, 0.1362], ["Ge", 0.625, 0.125, 0.1362], ["Ge", 0.875, 0.375, 0.1362], ["Ge", 0.625, 0.625, 0.1362], ["Ge", 0.875, 0.875, 0.1362], ["Ge", 0.0003, 0.9995, 0.091], ["Ge", 0.2405, 0.2656, 0.092], ["Ge", 0.0013, 0.5033, 0.0884], ["Ge", 0.2462, 0.7561, 0.0935], ["Ge", 0.505, 0.9953, 0.0952], ["Ge", 0.7553, 0.2486, 0.0941], ["Ge", 0.5107, 0.4949, 0.0906], ["Ge", 0.7522, 0.7519, 0.0909], ["Ge", 0.1337, 0.3912, 0.0404], ["Sn", 0.3915, 0.1454, 0.0531], ["Ge", 0.1288, 0.88, 0.0479], ["Sn", 0.3828, 0.6381, 0.0466], ["Ge", 0.6348, 0.3606, 0.0477], ["Sn", 0.8863, 0.1375, 0.0411], ["Ge", 0.6344, 0.8879, 0.0501], ["Sn", 0.8719, 0.6274, 0.037], ["Ge", 0.0285, 0.2605, 0.9917], ["Ge", 0.2442, 0.0262, 0.0097], ["Ge", 0.0308, 0.7531, 0.9967], ["Ge", 0.2411, 0.5483, 0.9924], ["Ge", 0.4974, 0.2573, 0.9924], ["Ge", 0.7038, 0.0471, 0.0045], ["Ge", 0.5202, 0.7707, 0.0021], ["Ge", 0.789, 0.4407, 0.9968], ["O", 0.5145, 0.993, 0.563], ["O", 0.6084, 0.1531, 0.9804], ["O", 0.349, 0.44, 0.8067], ["Hf", 0.0383, 0.6022, 0.8626], ["Ta", 0.6077, 0.1096, 0.5397], ["O", 0.7936, 0.3622, 0.8525], ["O", 0.5354, 0.4557, 0.6403], ["O", 0.3965, 0.5373, 0.719], ["O", 0.038, 0.8064, 0.7628], ["O", 0.7085, 0.9533, 0.6386], ["Ta", 0.2844, 0.5113, 0.7576], ["O", 0.976, 0.5914, 0.8048], ["Ta", 0.2058, 0.8031, 0.7424], ["O", 0.3361, 0.6075, 0.6418], ["O", 0.1622, 0.9537, 0.728], ["O", 0.4823, 0.234, 0.8456], ["Hf", 0.7423, 0.0596, 0.9081], ["O", 0.0595, 0.306, 0.6633], ["O", 0.7275, 0.6955, 0.8184], ["O", 0.7234, 0.4699, 0.9468], ["O", 0.8555, 0.6412, 0.7436], ["O", 0.2815, 0.0111, 0.5335], ["O", 0.068, 0.2622, 0.9365], ["O", 0.747, 0.0094, 0.5371], ["O", 0.6679, 0.2289, 0.7863], ["O", 0.6445, 0.719, 0.4855], ["O", 0.2603, 0.6645, 0.7759], ["O", 0.2689, 0.3078, 0.8877], ["Ta", 0.8631, 0.9013, 0.543], ["O", 0.4762, 0.98, 0.6511], ["O", 0.8946, 0.1333, 0.7808], ["O", 0.1535, 0.138, 0.9883], ["O", 0.6496, 0.1738, 0.5899], ["O", 0.9088, 0.9271, 0.5961], ["O", 0.548, 0.229, 0.6652], ["Ta", 0.2864, 0.6507, 0.8943], ["O", 0.1681, 0.2137, 0.5848], ["Hf", 0.8809, 0.7522, 0.7925], ["O", 0.8389, 0.9142, 0.7766], ["O", 0.9868, 0.9724, 0.5115], ["O", 0.5922, 0.4849, 0.8127], ["O", 0.5503, 0.0516, 0.9058], ["O", 0.9582, 0.4949, 0.8967], ["O", 0.8429, 0.8496, 0.4746], ["O", 0.9481, 0.7685, 0.8532], ["O", 0.806, 0.4297, 0.7629], ["Ta", 0.9716, 0.4987, 0.754], ["O", 0.1828, 0.6399, 0.581], ["Ta", 0.2146, 0.3518, 0.6057], ["O", 0.8433, 0.3457, 0.5887], ["O", 0.2793, 0.3394, 0.658], ["O", 0.4167, 0.6409, 0.8623], ["Ta", 0.6298, 0.6751, 0.541], ["Hf", 0.9161, 0.3274, 0.9025], ["O", 0.8027, 0.2074, 0.9205], ["Hf", 0.484, 0.405, 0.5356], ["O", 0.1312, 0.9813, 0.8837], ["O", 0.5686, 0.9809, 0.7926], ["O", 0.3182, 0.56, 0.9423], ["Ta", 0.4114, 0.9396, 0.9191], ["Ta", 0.2229, 0.0309, 0.8332], ["O", 0.2156, 0.739, 0.6913], ["Hf", 0.2397, 0.1782, 0.9304], ["O", 0.7966, 0.7094, 0.6631], ["Ta", 0.7734, 0.5799, 0.6941], ["Ta", 0.0126, 0.8742, 0.8944], ["O", 0.7903, 0.2146, 0.6567], ["O", 0.5057, 0.743, 0.7994], ["O", 0.0642, 0.7721, 0.6349], ["Ta", 0.0358, 0.2069, 0.802], ["O", 0.6201, 0.5817, 0.7082], ["Hf", 0.0045, 0.9869, 0.7478], ["Ta", 0.5728, 0.5188, 0.9369], ["O", 0.0975, 0.6029, 0.4883], ["O", 0.6256, 0.3814, 0.5684], ["O", 0.9315, 0.5815, 0.6082], ["O", 0.5435, 0.7238, 0.6458], ["O", 0.2529, 0.7648, 0.5118], ["Hf", 0.0367, 0.5929, 0.5553], ["O", 0.1984, 0.1888, 0.8183], ["Ta", 0.4823, 0.5823, 0.6669], ["Hf", 0.5697, 0.8721, 0.6144], ["O", 0.1327, 0.6507, 0.9775], ["O", 0.3099, 0.8388, 0.6017], ["O", 0.2169, 0.2412, 0.4983], ["Ta", 0.2246, 0.7271, 0.6276], ["O", 0.5947, 0.4507, 0.4877], ["O", 0.1981, 0.5403, 0.8632], ["O", 0.5993, 0.0756, 0.4772], ["Ta", 0.1781, 0.2527, 0.7011], ["O", 0.2945, 0.0073, 0.9562], ["O", 0.3278, 0.3845, 0.5661], ["O", 0.5047, 0.5728, 0.548], ["O", 0.5122, 0.7828, 0.5631], ["Hf", 0.9381, 0.4143, 0.6347], ["O", 0.9174, 0.0052, 0.6937], ["Hf", 0.7821, 0.399, 0.5344], ["O", 0.8412, 0.3756, 0.4688], ["Ta", 0.3877, 0.3613, 0.8564], ["O", 0.443, 0.8829, 0.4815], ["O", 0.9081, 0.3665, 0.9732], ["O", 0.6936, 0.061, 0.7214], ["O", 0.7309, 0.7872, 0.5739], ["O", 0.9576, 0.4658, 0.5206], ["O", 0.4863, 0.4357, 0.8927], ["O", 0.7138, 0.2428, 0.5091], ["O", 0.0818, 0.1647, 0.7387], ["Hf", 0.7336, 0.0609, 0.7814], ["O", 0.0172, 0.3599, 0.7813], ["Hf", 0.3688, 0.8681, 0.538], ["O", 0.6254, 0.6176, 0.8908], ["O", 0.9913, 0.239, 0.856], ["O", 0.1304, 0.7323, 0.8911], ["O", 0.4709, 0.2187, 0.5296], ["Hf", 0.9055, 0.7561, 0.6169], ["O", 0.3727, 0.859, 0.74], ["O", 0.9332, 0.4906, 0.6956], ["O", 0.9484, 0.743, 0.5519], ["O", 0.5141, 0.4038, 0.9745], ["O", 0.3772, 0.1677, 0.6046], ["O", 0.2909, 0.1352, 0.691], ["O", 0.3851, 0.3907, 0.4716], ["O", 0.6872, 0.0729, 0.8458], ["Ta", 0.7135, 0.3721, 0.8043], ["O", 0.3793, 0.0536, 0.8072], ["O", 0.2398, 0.3502, 0.7401], ["O", 0.4614, 0.9089, 0.8596], ["O", 0.4958, 0.8793, 0.9639], ["O", 0.7437, 0.9698, 0.9602], ["O", 0.8856, 0.9713, 0.8902], ["Hf", 0.3025, 0.1694, 0.5458], ["O", 0.3747, 0.2315, 0.9589], ["O", 0.5669, 0.648, 0.9723], ["Ta", 0.4277, 0.8834, 0.7922], ["Ta", 0.5182, 0.0701, 0.8463], ["O", 0.2591, 0.8791, 0.8093], ["Ta", 0.7785, 0.0617, 0.673], ["O", 0.3256, 0.0747, 0.8842], ["O", 0.1227, 0.5319, 0.7393], ["Ta", 0.5853, 0.6364, 0.8348], ["O", 0.0699, 0.0249, 0.8073], ["O", 0.7494, 0.5656, 0.544], ["O", 0.0821, 0.4423, 0.5957], ["Ta", 0.4246, 0.1303, 0.6557], ["Hf", 0.6616, 0.3187, 0.6272], ["O", 0.763, 0.4533, 0.6543], ["O", 0.9997, 0.8366, 0.951], ["O", 0.3284, 0.8053, 0.9136]]}, "structure_after_r2scan": {"lattice_angstrom": [[11.592, 0.0, 0.0], [0.0, 11.592, 0.0], [0.0, 0.0, 32.27]], "sites_fractional": [["Ge", 0.9782, 0.9519, 0.4519], ["Ge", 0.2733, 0.2896, 0.4514], ["Ge", 0.9881, 0.4884, 0.4611], ["Ge", 0.2048, 0.7029, 0.463], ["Ge", 0.5042, 0.9808, 0.4493], ["Ge", 0.7511, 0.259, 0.4513], ["Ge", 0.512, 0.4596, 0.4425], ["Ge", 0.7443, 0.7723, 0.4437], ["Ge", 0.1228, 0.3845, 0.4095], ["Sn", 0.3648, 0.1176, 0.4099], ["Ge", 0.1202, 0.8454, 0.4093], ["Sn", 0.3801, 0.6288, 0.4148], ["Ge", 0.624, 0.3442, 0.3966], ["Sn", 0.8813, 0.119, 0.41], ["Ge", 0.6226, 0.8838, 0.3981], ["Sn", 0.8645, 0.6097, 0.4095], ["Ge", 0.0073, 0.2546, 0.3619], ["Ge", 0.2368, 0.9873, 0.3622], ["Ge", 0.9932, 0.7421, 0.3602], ["Ge", 0.2498, 0.5035, 0.3622], ["Ge", 0.4886, 0.2349, 0.3563], ["Ge", 0.7521, 0.0029, 0.3578], ["Ge", 0.4997, 0.7511, 0.3594], ["Ge", 0.7405, 0.4878, 0.3584], ["Ge", 0.125, 0.125, 0.3158], ["Ge", 0.375, 0.375, 0.3158], ["Ge", 0.125, 0.625, 0.3158], ["Ge", 0.375, 0.875, 0.3158], ["Ge", 0.625, 0.125, 0.3158], ["Ge", 0.875, 0.375, 0.3158], ["Ge", 0.625, 0.625, 0.3158], ["Ge", 0.875, 0.875, 0.3158], ["Ge", 0.0041, 0.9959, 0.2724], ["Ge", 0.2459, 0.2541, 0.2724], ["Ge", 0.0041, 0.4959, 0.2724], ["Ge", 0.2459, 0.7541, 0.2724], ["Ge", 0.5041, 0.9959, 0.2724], ["Ge", 0.7459, 0.2541, 0.2724], ["Ge", 0.5041, 0.4959, 0.2724], ["Ge", 0.7459, 0.7541, 0.2724], ["Ge", 0.125, 0.375, 0.226], ["Sn", 0.375, 0.125, 0.226], ["Ge", 0.125, 0.875, 0.226], ["Sn", 0.375, 0.625, 0.226], ["Ge", 0.625, 0.375, 0.226], ["Sn", 0.875, 0.125, 0.226], ["Ge", 0.625, 0.875, 0.226], ["Sn", 0.875, 0.625, 0.226], ["Ge", 0.0041, 0.2541, 0.1796], ["Ge", 0.2459, 0.9959, 0.1796], ["Ge", 0.0041, 0.7541, 0.1796], ["Ge", 0.2459, 0.4959, 0.1796], ["Ge", 0.5041, 0.2541, 0.1796], ["Ge", 0.7459, 0.9959, 0.1796], ["Ge", 0.5041, 0.7541, 0.1796], ["Ge", 0.7459, 0.4959, 0.1796], ["Ge", 0.125, 0.125, 0.1362], ["Ge", 0.375, 0.375, 0.1362], ["Ge", 0.125, 0.625, 0.1362], ["Ge", 0.375, 0.875, 0.1362], ["Ge", 0.625, 0.125, 0.1362], ["Ge", 0.875, 0.375, 0.1362], ["Ge", 0.625, 0.625, 0.1362], ["Ge", 0.875, 0.875, 0.1362], ["Ge", 0.999, 0.9994, 0.091], ["Ge", 0.2411, 0.2634, 0.092], ["Ge", 0.0015, 0.5031, 0.0882], ["Ge", 0.2453, 0.7562, 0.0935], ["Ge", 0.5029, 0.9958, 0.0952], ["Ge", 0.7544, 0.2503, 0.0931], ["Ge", 0.5113, 0.4952, 0.0903], ["Ge", 0.7503, 0.7523, 0.091], ["Ge", 0.132, 0.3888, 0.04], ["Sn", 0.3867, 0.1402, 0.0514], ["Ge", 0.1255, 0.8779, 0.0475], ["Sn", 0.3818, 0.6382, 0.0461], ["Ge", 0.6304, 0.3596, 0.0464], ["Sn", 0.8823, 0.134, 0.0397], ["Ge", 0.6309, 0.8868, 0.0496], ["Sn", 0.869, 0.6266, 0.0364], ["Ge", 0.0229, 0.2613, 0.9921], ["Ge", 0.2381, 0.0246, 0.0096], ["Ge", 0.0259, 0.7522, 0.9973], ["Ge", 0.2369, 0.5498, 0.9937], ["Ge", 0.4965, 0.2569, 0.9942], ["Ge", 0.7005, 0.0431, 0.0033], ["Ge", 0.5164, 0.7706, 0.0012], ["Ge", 0.7833, 0.4418, 0.9967], ["O", 0.5303, 0.992, 0.564], ["O", 0.6046, 0.1493, 0.9802], ["O", 0.3417, 0.4403, 0.8054], ["Hf", 0.0339, 0.5982, 0.861], ["Ta", 0.618, 0.107, 0.5375], ["O", 0.7844, 0.3607, 0.8539], ["O", 0.5295, 0.4573, 0.6379], ["O", 0.3918, 0.54, 0.7178], ["O", 0.0323, 0.8071, 0.7606], ["O", 0.7144, 0.9693, 0.6371], ["Ta", 0.279, 0.5119, 0.7561], ["O", 0.9737, 0.5903, 0.8028], ["Ta", 0.1989, 0.8025, 0.7391], ["O", 0.3304, 0.6095, 0.6397], ["O", 0.1553, 0.9529, 0.7241], ["O", 0.4739, 0.2337, 0.8449], ["Hf", 0.7369, 0.0544, 0.9064], ["O", 0.0667, 0.3047, 0.6597], ["O", 0.722, 0.6957, 0.8161], ["O", 0.7199, 0.4683, 0.9459], ["O", 0.8527, 0.6385, 0.7416], ["O", 0.2943, 0.0145, 0.5292], ["O", 0.0631, 0.2628, 0.9369], ["O", 0.7545, 0.0006, 0.5321], ["O", 0.6619, 0.2276, 0.7872], ["O", 0.6553, 0.7398, 0.4872], ["O", 0.2508, 0.6648, 0.7737], ["O", 0.2635, 0.3091, 0.8879], ["Ta", 0.8837, 0.9073, 0.5368], ["O", 0.4823, 0.9745, 0.6522], ["O", 0.8916, 0.133, 0.7792], ["O", 0.149, 0.1378, 0.9883], ["O", 0.6676, 0.1793, 0.5855], ["O", 0.9144, 0.928, 0.5914], ["O", 0.5636, 0.2203, 0.6601], ["Ta", 0.281, 0.649, 0.8942], ["O", 0.1704, 0.208, 0.5847], ["Hf", 0.877, 0.7511, 0.7903], ["O", 0.8336, 0.9135, 0.7736], ["O", 0.0034, 0.9805, 0.5061], ["O", 0.5856, 0.4853, 0.812], ["O", 0.5444, 0.0512, 0.9037], ["O", 0.9551, 0.4909, 0.8951], ["O", 0.858, 0.8556, 0.4692], ["O", 0.9434, 0.7637, 0.8513], ["O", 0.8043, 0.4263, 0.7653], ["Ta", 0.9666, 0.4959, 0.7522], ["O", 0.1745, 0.6312, 0.5779], ["Ta", 0.2032, 0.349, 0.6055], ["O", 0.8335, 0.3564, 0.5832], ["O", 0.2823, 0.3337, 0.6555], ["O", 0.4117, 0.6406, 0.8622], ["Ta", 0.6249, 0.6817, 0.54], ["Hf", 0.9109, 0.3242, 0.9021], ["O", 0.8005, 0.2002, 0.9193], ["Hf", 0.4749, 0.4057, 0.5335], ["O", 0.1219, 0.9715, 0.8806], ["O", 0.5619, 0.9837, 0.789], ["O", 0.3112, 0.5612, 0.9429], ["Ta", 0.4042, 0.9401, 0.9178], ["Ta", 0.2175, 0.0298, 0.8325], ["O", 0.2035, 0.7377, 0.6882], ["Hf", 0.2374, 0.1807, 0.9314], ["O", 0.7934, 0.7182, 0.6632], ["Ta", 0.7699, 0.5828, 0.691], ["Ta", 0.0051, 0.867, 0.8939], ["O", 0.8099, 0.2381, 0.6529], ["O", 0.4987, 0.7452, 0.7993], ["O", 0.0541, 0.7688, 0.6304], ["Ta", 0.0328, 0.2065, 0.8005], ["O", 0.618, 0.581, 0.7059], ["Hf", 0.9997, 0.9881, 0.7454], ["Ta", 0.5694, 0.518, 0.9363], ["O", 0.0968, 0.6032, 0.483], ["O", 0.6176, 0.3875, 0.5651], ["O", 0.9212, 0.5838, 0.6067], ["O", 0.54, 0.7233, 0.645], ["O", 0.2444, 0.7677, 0.5091], ["Hf", 0.0229, 0.5881, 0.5555], ["O", 0.1942, 0.1887, 0.8182], ["Ta", 0.4768, 0.5836, 0.6651], ["Hf", 0.5789, 0.8718, 0.6132], ["O", 0.1259, 0.6473, 0.9786], ["O", 0.2908, 0.8387, 0.5975], ["O", 0.2218, 0.2445, 0.4987], ["Ta", 0.213, 0.724, 0.6239], ["O", 0.6008, 0.4359, 0.4865], ["O", 0.1952, 0.5393, 0.8619], ["O", 0.5961, 0.0729, 0.4766], ["Ta", 0.1833, 0.2492, 0.6993], ["O", 0.2892, 0.0062, 0.956], ["O", 0.3228, 0.3783, 0.5666], ["O", 0.4992, 0.5772, 0.5379], ["O", 0.5036, 0.7823, 0.5642], ["Hf", 0.926, 0.4006, 0.6332], ["O", 0.9148, 0.0188, 0.691], ["Hf", 0.7715, 0.4059, 0.5275], ["O", 0.8338, 0.387, 0.463], ["Ta", 0.3805, 0.3626, 0.8557], ["O", 0.4443, 0.8736, 0.4804], ["O", 0.9002, 0.3633, 0.9733], ["O", 0.6968, 0.079, 0.7187], ["O", 0.7188, 0.7802, 0.5804], ["O", 0.953, 0.4699, 0.5157], ["O", 0.4804, 0.4362, 0.8916], ["O", 0.7219, 0.2381, 0.5055], ["O", 0.0824, 0.1657, 0.7371], ["Hf", 0.7303, 0.0618, 0.7787], ["O", 0.0169, 0.3588, 0.7796], ["Hf", 0.3634, 0.8637, 0.5361], ["O", 0.6217, 0.6179, 0.8896], ["O", 0.9859, 0.24, 0.8544], ["O", 0.1228, 0.7261, 0.8918], ["O", 0.476, 0.2185, 0.53], ["Hf", 0.891, 0.7584, 0.6135], ["O", 0.3662, 0.8549, 0.7378], ["O", 0.9221, 0.4813, 0.6943], ["O", 0.9355, 0.7424, 0.5473], ["O", 0.5091, 0.4037, 0.9726], ["O", 0.3811, 0.1516, 0.6045], ["O", 0.3026, 0.1364, 0.6927], ["O", 0.3878, 0.3902, 0.4697], ["O", 0.6837, 0.0665, 0.8438], ["Ta", 0.7071, 0.3712, 0.8052], ["O", 0.3737, 0.0537, 0.8064], ["O", 0.2387, 0.3511, 0.7377], ["O", 0.4546, 0.9123, 0.8577], ["O", 0.4892, 0.8761, 0.9619], ["O", 0.7351, 0.9658, 0.9585], ["O", 0.8776, 0.9636, 0.8891], ["Hf", 0.3088, 0.1704, 0.546], ["O", 0.3735, 0.2301, 0.9591], ["O", 0.5639, 0.648, 0.9714], ["Ta", 0.4214, 0.8844, 0.7899], ["Ta", 0.515, 0.071, 0.8441], ["O", 0.2537, 0.88, 0.807], ["Ta", 0.7809, 0.0825, 0.6698], ["O", 0.3142, 0.0737, 0.8844], ["O", 0.1169, 0.5299, 0.7364], ["Ta", 0.5808, 0.6369, 0.8341], ["O", 0.0673, 0.0256, 0.8043], ["O", 0.7427, 0.5713, 0.5412], ["O", 0.066, 0.4347, 0.5931], ["Ta", 0.4335, 0.1249, 0.6557], ["Hf", 0.6616, 0.3265, 0.6218], ["O", 0.7557, 0.463, 0.6493], ["O", 0.9939, 0.8335, 0.9511], ["O", 0.3199, 0.8072, 0.9109]]}, "definitions": "The barrier for holes is the channel's valence edge less the insulator's, and that for electrons is the insulator's conduction edge less the channel's. By our own rule, the glass's valence edge passes over one filled level for every 20 anions, which in oxides usually puts it 0.2 to 0.7 eV under the highest, and with nitrogen can put it further. Its conduction edge passes over up to as many empty levels that are spread over fewer than ten atoms.", "notes_on_the_results": {"caveats": ["The channel has next to no gap in this calculation, and any that the real one has would lower the barrier for electrons."]}, "run_times": ["r²SCAN and HSE06 on the channel's crystal in our DFT code (8 atoms): 55 s on 16 vCPUs (Intel Xeon).", "melt, quench and vibrations of the glass with PET-MAD, 6 runs (99 atoms): 2,014 to 2,420 s each on 4 vCPUs (AMD EPYC).", "r²SCAN relaxation of the glass in our DFT code, 6 runs (99 atoms): 110 to 450 s each on 16 vCPUs (AMD EPYC, Intel Xeon).", "levels of the glass in our DFT code, once with HSE06 and twice with dielectric-dependent PBE0, 6 runs (99 atoms): 310 to 580 s each on 16 vCPUs (AMD EPYC, Intel Xeon).", "melt and quench of the insulator on the channel with PET-MAD, 10 runs (236 atoms): 723 to 1,510 s each on 16 vCPUs (AMD EPYC).", "r²SCAN relaxation of the stack in our DFT code, 10 runs (236 atoms): 329 to 1,243 s each on 16 vCPUs (Intel Xeon)."]}